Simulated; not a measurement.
{"formula": "NaLi3(NO3)4", "space_group": "R32", "property": "Bader charges", "method": {"name": "r²SCAN, with Bader's analysis of the density", "program": "our DFT code", "known_error": "In our tests on over 100 crystals, our DFT code's and VASP's mean charges of an element differed by 0.01 e in the median, and by about 0.3 e at most, in perchlorates, where our DFT code's match a calculation with all the electrons."}, "notes": ["A Bader charge is not an oxidation state: in a salt it's usually smaller, and in an alloy it also counts how the atoms share the space.", "Our own script averages the atoms' charges, and gives any maximum of the density on a bond between two like atoms of a non-metal or metalloid to those atoms.", "The remaining notes are on the crystal's structure and ground state.", "The gap in r²SCAN is typically 20 to 30% too narrow, by our tests."], "values": {"mean_charges_e": {"Na": 0.91, "Li": 0.92, "N": 0.92, "O": -0.61}, "mean_basin_volumes_Å3": {"Na": 8.5, "Li": 3.2, "N": 5.4, "O": 13.9}}, "structure": {"cell": {"a": 9.586, "c": 7.762}, "sites": [["Na", "3a", 0, 0, 0], ["Li", "9d", 0.5341, 0, 0], ["N", "3b", 0, 0, 0.5], ["N", "9e", 0.4621, 0, 0.5], ["O", "9e", 0.5925, 0, 0.5], ["O", "9e", 0.8696, 0, 0.5], ["O", "18f", -0.0007, 0.2034, 0.8175]], "relaxed_in": "r²SCAN", "starting_structure": "a calculated one from the Alexandria database"}, "ground_state": {"method": "r²SCAN", "program": "our DFT code", "energy_above_hull_meV_per_atom": 12, "magnetic_order": "none"}, "run_times": {"this_property": ["Our DFT code, r²SCAN single point with Bader charges (20 atoms, 176 k-points): 29 s on 4 vCPUs (Intel Xeon)."]}}